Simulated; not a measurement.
{"formula": "La6AuSi2", "space_group": "Immm", "property": "orbital make-up of the electronic states", "method": {"name": "r²SCAN, with Löwdin's projections of the states", "program": "our DFT code", "known_error": "In our tests on 61 crystals, our DFT code and VASP agreed within 0.05 eV on a centre and 1 point on a share nine times in ten, but another choice of orbitals often changes a share by 10 to 60% of itself, and typically moves a centre by 0.1 eV, or by 0.3 for an early metal's d and 0.7 for a metal's p."}, "notes": ["Our DFT code projects the states on free atoms' orbitals, made orthogonal by Löwdin's method, and our own script averages over energy, so counts and shares are approximate.", "A shell's centre is the mean energy of the middle 80% of its filled states, over all its element's atoms, and its marks are the means around their 10% and 90% points. Its count includes its share of the bonds, so a formally empty shell has one too.", "Energies are from the Fermi level, and states are counted down to −12 eV, or −17 for La 5d and Si 3p. A shell may have gaps between its marks, so its centre is a mean and needn't be a level. Weight in a distant band can pull a mark far out, and the centre too.", "Densities of states are of both spins, and are converged to about 5%, except beside narrow peaks and in dips. Those at the Fermi level are averaged over about 0.1 eV, so beside a steep edge they take in its tail.", "The rest of the states lies in shells that aren't named, such as most elements' outer s, or in no orbital, as between the atoms. Most metals' empty p shells aren't projected on, so their neighbours' counts and shares take in part of that weight.", "The d shell of La is wide enough to take in part of the neighbours' states, so its weight in the filled states and at the Fermi level can be too high.", "The f shell of La is empty in the free atom, so its count is mixed in from other states, and its weight in the filled states and at the Fermi level depends much on the projection.", "These states are calculated without spin–orbit coupling, which would split Au 5d."], "caution": "The crystal's structure or ground state is in some doubt; see the notes after the results.", "structure": {"cell": {"a": 10.158, "b": 10.264, "c": 10.428}, "sites": [["La", "8l", 0, 0.1963, 0.2536], ["La", "8m", 0.2934, 0, 0.3273], ["La", "8n", 0.262, 0.1714, 0], ["Au", "2a", 0, 0, 0], ["Au", "2c", 0.5, 0.5, 0], ["Si", "4g", 0, 0.37, 0], ["Si", "4j", 0.5, 0, 0.1141]], "relaxed_in": "r²SCAN", "starting_structure": "a calculated one from the Alexandria database"}, "values": {"filled_shells": {"La 5d": {"electrons_per_atom": 2.2, "centre_eV": -1.46, "lower_mark_eV": -4.6, "upper_mark_eV": -0.3}, "La 4f": {"electrons_per_atom": 0.1, "centre_eV": -1.24, "lower_mark_eV": -4.2, "upper_mark_eV": -0.2}, "Au 5d": {"electrons_per_atom": 9.5, "centre_eV": -4.66, "lower_mark_eV": -4.8, "upper_mark_eV": -4.4}, "Si 3p": {"electrons_per_atom": 2.8, "centre_eV": -2.15, "lower_mark_eV": -4.1, "upper_mark_eV": -0.9}}, "states_at_the_fermi_level_per_eV_per_atom": 0.9, "mean_states_per_eV_per_atom_in_ranges_from_the_fermi_level": {"−1.5 to 0 eV": 0.85, "−0.3 to 0 eV": 0.79, "0 to 0.3 eV": 1.11, "0 to 1.5 eV": 1.36}, "shares_at_the_fermi_level_percent": {"La 5d": 75, "La 4f": 7, "Si 3p": 5, "Au 5d": 2, "the rest": 11}, "states_at_the_fermi_level_per_eV_per_atom_of_its_element": {"La 5d": 1.01, "La 4f": 0.09, "Au 5d": 0.16, "Si 3p": 0.2}}, "ground_state": {"method": "r²SCAN", "program": "our DFT code", "energy_above_hull_meV_per_atom": 52, "magnetic_order": "ferromagnetic"}, "notes_on_the_results": {"notes": ["Within 1.5 eV of the Fermi level the density of states, per eV and atom and averaged over about 0.1 eV, is highest (2.28) at the upper end of that range. Within 1.5 eV of the Fermi level it is lowest (0.75) at −0.15 eV.", "The remaining notes are on the crystal's structure and ground state.", "DFT often gives a metal weak moments that the real one lacks, so this one's may not be real."]}, "run_times": {"this_property": ["Our DFT code, r²SCAN single point with density of states (18 atoms, 5×5×5 k-mesh, 9×9×9 k-mesh for the density of states, spin-polarised): 4.2 min on 16 vCPUs (Intel Xeon)."]}}